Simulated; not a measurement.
{"formula": "GaAlF6", "space_group": "R-3", "property": "point defect", "of": {"defect": "interstitial H"}, "method": {"name": "DD-RSH-CAM supercell at one k-point, with the atoms held where r²SCAN left them after a search in PBEsol, and corrected for its size", "program": "VASP 6.6.1, with our DFT code for the band gap and the permittivities, and pydefect 0.10.1 for the correction", "known_error": "Hydrogen's levels were 0.13 eV from measured ones on average in eight semiconductors, though in wide gaps it came out deep where a shallow state is also seen."}, "notes": ["Charges from +1 to −1 were calculated, in a supercell of 64 atoms whose images lie 9.8 Å apart. There, at one mean-value k-point, away from Γ, VASP relaxed ten defect structures with PBEsol, and then, with r²SCAN, the best at each charge that the defect held. A relaxation stops, often at its first step in the second functional, once it is predicted to gain under 4 meV more in the first or 8 meV in the second, and that gain is counted. One that runs out of steps may have up to 50 meV left. The size correction (after Kumagai and Oba) uses a static permittivity of 5.2 to 5.7 by axis.", "Only its likeliest places were calculated, so a lower one may have been missed. Only the nearest neighbours are listed, so longer bonds may be left out.", "In our tests on seven alkali halides, DD-RSH-CAM's gap was within 0.45 eV of the measured one in five, and 0.8 and 1.3 eV too wide in the two fluorides. So this gap may be too wide, and levels may lie nearer one edge or both than is given.", "The remaining notes are on the crystal's structure and ground state.", "The gap of a halide in r²SCAN is typically 25 to 35% too narrow, by our tests."], "caution": "Some of these results are doubtful; see the notes after them.", "values": {"host_band_gap_eV": 13.65, "stable_charges": [1, -1], "further_charges_may_be_stable": true, "transition_levels": [{"charges": "+1/-1", "above_valence_band_eV": 10.24, "below_conduction_band_eV": 3.41}]}, "structure": {"cell": {"a": 4.903, "c": 12.792}, "sites": [["Ga", "3a", 0, 0, 0], ["Al", "3b", 0, 0, 0.5], ["F", "18f", 0.0082, 0.3986, 0.2481]], "relaxed_in": "r²SCAN", "starting_structure": "a calculated one from the Alexandria database"}, "ground_state": {"method": "r²SCAN", "program": "our DFT code", "energy_above_hull_meV_per_atom": 4, "magnetic_order": "none"}, "notes_on_the_results": {"notes": ["VASP then ran DD-RSH-CAM on three of the defect's structures and on the perfect cell, with the atoms held. Those are the states that were stable in r²SCAN or might become so, and the hybrid hasn't tested any other charge. The valence-band top is the perfect cell's highest level, moved by r²SCAN's step from its k-point to the true top, and the gap of 13.6 eV is DD-RSH-CAM's by our DFT code. DD-RSH-CAM's share of exact exchange falls from 100% at short range to 48% at long range, which is the inverse of the crystal's electronic permittivity, and is half way between at 0.3 Å.", "As the Fermi level rises through the gap, the defect's charge goes from +1 to −1. (+1/−1) lies 10.24 eV above the valence-band top and 3.41 eV below the conduction-band bottom. It takes more than one electron at once, but there the charge 0 lies 0.06 eV higher, so near that a negative U isn't shown.", "Counting from the valence-band top, the study from r²SCAN's energies, in HSE06's gap of 8.9 eV, has (+1/−1) at 6.82 eV. That puts (+1/−1) 2.11 eV below HSE06's conduction-band bottom.", "At a charge of +1, it has 2 F at 1.12 to 1.20 Å. At a charge of −1, it has 1 Ga at 1.52 Å.", "At a charge of +1, DD-RSH-CAM leaves a force of 1.0 eV/Å, net of any in the perfect cell, on an atom, so that state might gain up to some tenths of an eV by relaxing."]}, "run_times": {"this_property": ["Our DFT code, r²SCAN DFPT permittivity and Born charges with their ground state (8 atoms, 100 k-points, further k-points of its own for the field's response): 11 s on 4 vCPUs (AMD EPYC).", "Our DFT code, RPA@r²SCAN dielectric matrix at one q-point with its ground state (8 atoms, 9 k-points, 797 empty bands, 150 eV screening cutoff): 22 s on 4 vCPUs (Intel Xeon).", "Our DFT code, DD-RSH-CAM single point (8 atoms, 4×4×4 k-mesh): 10 s on 16 vCPUs (AMD EPYC).", "Our DFT code, DD-RSH-CAM's screened stand-in single point with band energies (8 atoms, 4×4×4 k-mesh, bands at 1 k-point): 13 s on 16 vCPUs (AMD EPYC).", "Our DFT code, r²SCAN single point (8 atoms, 100 k-points): 5 s on 4 vCPUs (AMD EPYC).", "Our DFT code, HSE06 single point with band energies (8 atoms, 4×4×4 k-mesh, bands at 1 k-point): 15 s on 16 vCPUs (AMD EPYC).", "Our DFT code, r²SCAN single point with band energies (8 atoms, 6×6×6 k-mesh, bands at 4 k-points): 6 s on 4 vCPUs (AMD EPYC).", "Our DFT code, r²SCAN DFPT Γ-point phonons, permittivity and Born charges with their ground state (8 atoms, 100 k-points, further k-points of its own for the field's response): 11 s on 16 vCPUs (AMD EPYC).", "pydefect, finite-size charge corrections, 13 runs: 2 to 3 s each on 4 vCPUs, summing to 27 s.", "Its runs, timed or not, include those on the perfect crystal, and the semilocal search for the defect's structures."]}}